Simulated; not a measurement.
{"formula": "K3NdSm2Se6", "space_group": "C2/m", "property": "band gap", "method": {"name": "HSE06, without phonons or spin–orbit coupling", "program": "our DFT code", "known_error": "In our tests on six semiconductors with 4f electrons in the core, HSE06's gap was narrower than the measured one, mostly an edge of absorption, by 0.35 eV on average and by up to 0.6."}, "notes": ["HSE06's band edges were sought on its k-mesh, at points where the ground state's bands lie at or near their edges, and where its own levels pointed to a narrower gap. So a place that symmetry doesn't fix is usually taken from those bands, and is only rough.", "Real 4f levels can lie within the gap, and absorb light below it.", "Coordinates of k are in the reciprocal axes of the conventional cell.", "The remaining notes are on the crystal's structure and ground state.", "Nd and Sm are calculated as trivalent, with their 4f electrons held in the core, so those moments and levels are left out. Their PAW files are pslibrary's, regenerated with an added f projector that was set by agreement with VASP.", "Sm's empty 4f level may really lie below the conduction band, and narrow the gap."], "structure": {"cell": {"a": 7.403, "b": 12.82, "c": 7.958, "beta": 108.07}, "sites": [["K", "2a", 0, 0, 0], ["K", "4g", 0, 0.334, 0], ["Nd", "2d", 0, 0.5, 0.5], ["Sm", "4h", 0, 0.1668, 0.5], ["Se", "4i", 0.2343, 0, 0.7125], ["Se", "8j", 0.2393, 0.3317, 0.7127]], "relaxed_in": "r²SCAN+rVV10", "starting_structure": "a calculated one from the Alexandria database"}, "values": {"band_gap_eV": 2.64, "gap_type": "indirect", "valence_top_at": "Γ", "conduction_bottom_at": "zone-boundary point k = (0, 1, 0)", "least_direct_gap_eV": 3.09, "least_direct_gap_at": "near k = (0, 0.85, 0)"}, "ground_state": {"method": "r²SCAN+rVV10", "program": "our DFT code", "energy_above_hull_meV_per_atom": 1, "band_gap_eV": 2.16, "magnetic_order_without_4f_moments": "none"}, "run_times": {"this_property": ["Our DFT code, HSE06 single point with band energies (12 atoms, 3×3×3 k-mesh, bands at 7 k-points): 4.0 min on 16 vCPUs (Intel Xeon)."]}}